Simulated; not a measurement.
{"formula": "Pd4Cu3Ag2", "space_group": "C2/m", "property": "electric field gradients and quadrupole couplings", "method": {"name": "r²SCAN", "program": "our DFT code", "known_error": "In our tests on 74 crystals, 83 quadrupole couplings of various elements lay typically 10% from the measured ones, and within 25% four times in five, though small ones can be far off."}, "notes": ["The gradients are for atoms at rest. Vzz is the tensor's principal value of largest size. A coupling is the size of eQVzz/h, for the isotope's tabulated quadrupole moment Q (Stone, IAEA, INDC(NDS)-0833, 2021). A site's number counts its element's sites in the structure's order."], "caution": "Some of these results are doubtful; see the notes after them.", "values": {"sites": {"Pd1": {"Vzz_1e21_V_per_m2": 0.45, "asymmetry": 0.24, "isotope": "105Pd", "quadrupole_coupling_size_MHz": 7.16, "highest_NQR_line_MHz": 2.12}, "Pd2": {"Vzz_1e21_V_per_m2": 1.74, "asymmetry": 0.24, "isotope": "105Pd", "quadrupole_coupling_size_MHz": 27.7, "highest_NQR_line_MHz": 8.23}, "Cu1": {"Vzz_1e21_V_per_m2": -0.72, "asymmetry": 0.42, "Vzz_axis": "at 46° to its shortest bond (to Pd)", "isotope": "63Cu", "quadrupole_coupling_size_MHz": 3.84, "highest_NQR_line_MHz": 1.98}, "Cu2": {"Vzz_1e21_V_per_m2": 0.52, "asymmetry": 0.92, "Vzz_axis": "at 59° to its shortest bond (to Cu)", "isotope": "63Cu", "quadrupole_coupling_size_MHz": 2.76, "highest_NQR_line_MHz": 1.56}, "Ag": {"Vzz_1e21_V_per_m2": 2.18, "asymmetry": 0.97}}}, "structure": {"cell": {"a": 8.565, "b": 3.945, "c": 8.095, "beta": 109.24}, "sites": [["Pd", "4i", 0.0181, 0, 0.3432], ["Pd", "4i", 0.3393, 0, 0.1125], ["Cu", "2a", 0, 0, 0], ["Cu", "4i", 0.3436, 0, 0.4426], ["Ag", "4i", 0.3218, 0, 0.7682]], "relaxed_in": "r²SCAN", "starting_structure": "a calculated one from the Alexandria database"}, "ground_state": {"method": "r²SCAN", "program": "our DFT code", "energy_above_hull_meV_per_atom": 57, "magnetic_order": "none"}, "notes_on_the_results": {"notes": ["By Löwdin's projections, Cu1's d orbitals hold 9.80 electrons, and dxy + dx²−y² − (dxz + dyz)/2 − dz² is +0.01, with z along the axis of Vzz; Cu2's d orbitals hold 9.80 electrons, and dxy + dx²−y² − (dxz + dyz)/2 − dz² is 0.00, with z along the axis of Vzz. These counts move charge from anions to cations, so they compare only between sites with like neighbours, and to about 0.03 electron. A positive imbalance makes Vzz more positive, but uneven p orbitals, which aren't counted, often outweigh it.", "The gradient at Pd1 and Pd2 is what is left of large parts that cancel. In our repeats of gradients over 0.3 × 10²¹ V/m² that passed our other checks, our DFT code's and VASP's sizes differed by over a quarter at 3 of 36 sites of Pd and 12 of 55 of Pt.", "At Pd1, Pd2 and Ag, a coarser mesh of k-points may change the gradient by up to a quarter, or by 0.04 × 10²¹ V/m² where it is small.", "Where the asymmetry is near 1, Vzz's sign and axis say little."]}, "run_times": {"this_property": ["Our DFT code, r²SCAN single point with electric field gradients, 2 runs (9 atoms): 26 s (1,512 k-points) and 66 s (3,267 k-points) on 16 vCPUs (AMD EPYC).", "Our DFT code, r²SCAN single point (9 atoms, 675 k-points): 22 s on 16 vCPUs (AMD EPYC).", "Together these used 30 vCPU-minutes."]}}